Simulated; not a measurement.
{"series": "Wet etching by HF, with 3 further water molecules: SiF₃ bound to N", "what_changes": "the group that leaves", "about": "These values are gathered from the members' own records, and the series may have further members that aren't given here. A pair of members is compared in the methods that have both. The methods disagree on it if two put it in opposite orders, each by more than any stated margin, and it's otherwise too close to tell if one is within that margin. Signs are counted likewise. A percentage is null where the mean size is within the margin. Agreement between methods doesn't show that they're right.", "quantities": [{"quantity": "the free-energy barrier at 25 °C, in kJ/mol, as the largest rise from the separate reactants, their complex or an intermediate", "methods_and_checks": ["Each cluster is a free molecule, whose name gives the bond that breaks after a dash, or as atoms 1 and 2 of its SMILES, and one step's rate isn't a film's etch rate. The functionals' values are def2-TZVPD single points by PySCF 2.15.1, in SMD water unless another continuum is named, on B3LYP-D4's structures, which a learned potential proposed, and with B3LYP-D4's vibrations. Any CCSD(T) is Psi4 1.11's DLPNO, with MP2's correction to the basis limit and ωB97M-V's solvation. The separate reactants are the cluster alone, and the etchant with its waters, each at 1 mol/L but for water, which is pure. Every method's barrier is along the path whose top is the lowest found by ωB97M-V, though it may start from a minimum beside that path, and every method's highest free energy is on that same path, which needn't be the lowest by the other methods. These calculations missed their check against measurements. ωB97M-V's barriers are 13 kJ/mol (17%) off on average for molecules in water, and order 49 of 53 clearly different pairs rightly, but its differences are about as far off as the measured ones are large. Against films' etch rates it's 27 kJ/mol (30%) off for Si, Ge and their compounds, and 44 (54%) too low for metals' oxides. It orders only 24 of 35 clear pairs of films rightly, and wrongly makes nitride faster than silica in dilute HF, and Ge slower than Si in H₂O₂."], "members": [{"member": "SiF₃–NH₂", "note": "Associative. Its record lists a doubt.", "ωB97M-V": 73.0, "PBE0-D3(BJ)": 71.6, "r²SCAN-D4": 67.9, "LC-ωPBE-D3(BJ)": 76.9, "CCSD(T)": 78.0, "ωB97M-V in C-PCM": 75.9}, {"member": "SiF₃–NHSiH₃", "note": "Associative.", "ωB97M-V": 45.7, "PBE0-D3(BJ)": 41.4, "r²SCAN-D4": 40.6, "LC-ωPBE-D3(BJ)": 47.4, "CCSD(T)": 47.2, "ωB97M-V in C-PCM": 54.7}, {"member": "SiF₃–N(SiH₃)₂", "note": "Associative.", "ωB97M-V": 34.0, "PBE0-D3(BJ)": 37.6, "r²SCAN-D4": 30.6, "LC-ωPBE-D3(BJ)": 35.6, "CCSD(T)": 46.1, "ωB97M-V in C-PCM": 44.6}, {"member": "SiF₃–NHSi(NH₂)₃", "note": "Associative. Its record lists a doubt.", "ωB97M-V": 49.6, "PBE0-D3(BJ)": 44.6, "r²SCAN-D4": 34.8, "LC-ωPBE-D3(BJ)": 44.1, "ωB97M-V in C-PCM": 45.6}, {"member": "SiF₃–NHSi(OH)₃", "note": "Associative.", "ωB97M-V": 35.6, "PBE0-D3(BJ)": 28.1, "r²SCAN-D4": 29.2, "LC-ωPBE-D3(BJ)": 36.2, "ωB97M-V in C-PCM": 34.5}, {"member": "SiF₃–NHSiF₃", "note": "Associative.", "ωB97M-V": 29.3, "r²SCAN-D4": 30.8, "LC-ωPBE-D3(BJ)": 34.3, "ωB97M-V in C-PCM": 31.7}, {"member": "SiF₃–NHSi(CH₃)₃", "note": "Associative.", "ωB97M-V": 66.9, "PBE0-D3(BJ)": 62.3, "r²SCAN-D4": 62.1, "LC-ωPBE-D3(BJ)": 70.0, "ωB97M-V in C-PCM": 76.2}, {"member": "SiF₃–NHCH₃", "note": "Associative.", "ωB97M-V": 77.9, "PBE0-D3(BJ)": 75.1, "r²SCAN-D4": 72.1, "LC-ωPBE-D3(BJ)": 81.1, "CCSD(T)": 83.7, "ωB97M-V in C-PCM": 81.8}, {"member": "SiF₃–N(CH₃)₂", "note": "Associative. Its record lists a doubt.", "ωB97M-V": 62.8, "PBE0-D3(BJ)": 55.6, "r²SCAN-D4": 56.1, "LC-ωPBE-D3(BJ)": 64.6, "CCSD(T)": 63.4, "ωB97M-V in C-PCM": 58.7}, {"member": "SiF₃–N(CH₃)SiH₃", "note": "Associative.", "ωB97M-V": 49.4, "PBE0-D3(BJ)": 41.1, "r²SCAN-D4": 42.9, "LC-ωPBE-D3(BJ)": 49.3, "CCSD(T)": 52.8, "ωB97M-V in C-PCM": 57.0}, {"member": "SiF₃–NHBH₂", "note": "Associative.", "ωB97M-V": 43.5, "PBE0-D3(BJ)": 42.7, "r²SCAN-D4": 36.7, "LC-ωPBE-D3(BJ)": 40.6, "CCSD(T)": 48.7, "ωB97M-V in C-PCM": 54.9}]}, {"quantity": "the path's highest free energy above the separate reactants at 25 °C, in kJ/mol", "methods_and_checks": ["Each cluster is a free molecule, whose name gives the bond that breaks after a dash, or as atoms 1 and 2 of its SMILES, and one step's rate isn't a film's etch rate. The functionals' values are def2-TZVPD single points by PySCF 2.15.1, in SMD water unless another continuum is named, on B3LYP-D4's structures, which a learned potential proposed, and with B3LYP-D4's vibrations. Any CCSD(T) is Psi4 1.11's DLPNO, with MP2's correction to the basis limit and ωB97M-V's solvation. The separate reactants are the cluster alone, and the etchant with its waters, each at 1 mol/L but for water, which is pure. Every method's barrier is along the path whose top is the lowest found by ωB97M-V, though it may start from a minimum beside that path, and every method's highest free energy is on that same path, which needn't be the lowest by the other methods. These calculations missed their check against measurements. ωB97M-V's barriers are 13 kJ/mol (17%) off on average for molecules in water, and order 49 of 53 clearly different pairs rightly, but its differences are about as far off as the measured ones are large. Against films' etch rates it's 27 kJ/mol (30%) off for Si, Ge and their compounds, and 44 (54%) too low for metals' oxides. It orders only 24 of 35 clear pairs of films rightly, and wrongly makes nitride faster than silica in dilute HF, and Ge slower than Si in H₂O₂."], "members": [{"member": "SiF₃–NH₂", "ωB97M-V": 32.8, "PBE0-D3(BJ)": 32.8, "r²SCAN-D4": 26.6, "LC-ωPBE-D3(BJ)": 35.3, "CCSD(T)": 39.8, "ωB97M-V in C-PCM": 35.9}, {"member": "SiF₃–NHSiH₃", "ωB97M-V": 33.0, "PBE0-D3(BJ)": 34.3, "r²SCAN-D4": 27.2, "LC-ωPBE-D3(BJ)": 34.9, "CCSD(T)": 41.8, "ωB97M-V in C-PCM": 37.8}, {"member": "SiF₃–N(SiH₃)₂", "ωB97M-V": 34.0, "PBE0-D3(BJ)": 37.6, "r²SCAN-D4": 30.6, "LC-ωPBE-D3(BJ)": 35.6, "CCSD(T)": 46.1, "ωB97M-V in C-PCM": 44.6}, {"member": "SiF₃–NHSi(NH₂)₃", "ωB97M-V": 12.0, "PBE0-D3(BJ)": 12.1, "r²SCAN-D4": 6.0, "LC-ωPBE-D3(BJ)": 11.1, "ωB97M-V in C-PCM": 20.3}, {"member": "SiF₃–NHSi(OH)₃", "ωB97M-V": 27.7, "PBE0-D3(BJ)": 27.6, "r²SCAN-D4": 20.6, "LC-ωPBE-D3(BJ)": 29.7, "ωB97M-V in C-PCM": 34.5}, {"member": "SiF₃–NHSiF₃", "ωB97M-V": 24.0, "PBE0-D3(BJ)": 28.1, "r²SCAN-D4": 20.5, "LC-ωPBE-D3(BJ)": 27.7, "ωB97M-V in C-PCM": 29.8}, {"member": "SiF₃–NHSi(CH₃)₃", "ωB97M-V": 34.6, "PBE0-D3(BJ)": 35.8, "r²SCAN-D4": 28.8, "LC-ωPBE-D3(BJ)": 36.4, "ωB97M-V in C-PCM": 41.3}, {"member": "SiF₃–NHCH₃", "ωB97M-V": 32.4, "PBE0-D3(BJ)": 33.2, "r²SCAN-D4": 25.2, "LC-ωPBE-D3(BJ)": 35.0, "CCSD(T)": 40.3, "ωB97M-V in C-PCM": 35.6}, {"member": "SiF₃–N(CH₃)₂", "ωB97M-V": 47.0, "PBE0-D3(BJ)": 51.3, "r²SCAN-D4": 41.2, "LC-ωPBE-D3(BJ)": 51.3, "CCSD(T)": 55.0, "ωB97M-V in C-PCM": 52.9}, {"member": "SiF₃–N(CH₃)SiH₃", "ωB97M-V": 33.6, "PBE0-D3(BJ)": 38.8, "r²SCAN-D4": 31.2, "LC-ωPBE-D3(BJ)": 35.8, "CCSD(T)": 44.0, "ωB97M-V in C-PCM": 43.9}, {"member": "SiF₃–NHBH₂", "ωB97M-V": 43.5, "PBE0-D3(BJ)": 42.7, "r²SCAN-D4": 35.3, "LC-ωPBE-D3(BJ)": 40.6, "CCSD(T)": 48.7, "ωB97M-V in C-PCM": 54.9}], "agreement": {"margin": 4.0, "all methods": {"on_each_member's_sign": {"agree": 11, "disagree": 0}, "on_each_pair's_order": {"agree": 33, "disagree": 0, "too_close_to_tell": 22}}, "PBE0-D3(BJ) against ωB97M-V": {"on_each_member's_sign": {"agree": 11, "disagree": 0}, "on_each_pair's_order": {"disagree": 0, "too_close_to_tell": 18}, "mean_difference": 1.79, "mean_absolute_difference_as_percent_of_the_mean_size": 6.1, "mean_absolute_difference_in_changes_between_members_as_percent_of_their_mean_size": 24.3}, "r²SCAN-D4 against ωB97M-V": {"on_each_member's_sign": {"agree": 11, "disagree": 0}, "on_each_pair's_order": {"agree": 38, "disagree": 0, "too_close_to_tell": 17}, "mean_difference": -5.58, "mean_absolute_difference_as_percent_of_the_mean_size": 17.3, "mean_absolute_difference_in_changes_between_members_as_percent_of_their_mean_size": 20.2}, "LC-ωPBE-D3(BJ) against ωB97M-V": {"on_each_member's_sign": {"agree": 11, "disagree": 0}, "on_each_pair's_order": {"agree": 38, "disagree": 0, "too_close_to_tell": 17}, "mean_difference": 1.71, "mean_absolute_difference_as_percent_of_the_mean_size": 7.4, "mean_absolute_difference_in_changes_between_members_as_percent_of_their_mean_size": 21.3}, "ωB97M-V in C-PCM against ωB97M-V": {"on_each_member's_sign": {"agree": 11, "disagree": 0}, "on_each_pair's_order": {"agree": 35, "disagree": 0, "too_close_to_tell": 20}, "mean_difference": 6.99, "mean_absolute_difference_as_percent_of_the_mean_size": 21.7, "mean_absolute_difference_in_changes_between_members_as_percent_of_their_mean_size": 33.7}, "CCSD(T) against ωB97M-V": {"on_each_member's_sign": {"agree": 7, "disagree": 0}, "on_each_pair's_order": {"agree": 9, "disagree": 0, "too_close_to_tell": 12}, "mean_difference": 8.49, "mean_absolute_difference_as_percent_of_the_mean_size": 23.2, "mean_absolute_difference_in_changes_between_members_as_percent_of_their_mean_size": 42.9}}}, {"quantity": "the free energy of the whole reaction with the neutral reagent, between separate molecules with no explicit water at 25 °C, in kJ/mol", "methods_and_checks": ["Each cluster is a free molecule, whose name gives the bond that breaks after a dash, or as atoms 1 and 2 of its SMILES, and one step's rate isn't a film's etch rate. The functionals' values are def2-TZVPD single points by PySCF 2.15.1, in SMD water unless another continuum is named, on B3LYP-D4's structures, which a learned potential proposed, and with B3LYP-D4's vibrations. Any CCSD(T) is Psi4 1.11's DLPNO, with MP2's correction to the basis limit and ωB97M-V's solvation. The separate reactants are the cluster alone, and the etchant with its waters, each at 1 mol/L but for water, which is pure.", "Against eight measured equilibria, ωB97M-V's net reactions are 28 kJ/mol (109%) too favourable for the four in which HF replaces a borate's OH, and 6 (47%) off on average for the rest.", "Against the NBS tables (Wagman et al., J. Phys. Chem. Ref. Data 11, Suppl. 2, 1982), ωB97M-V in SMD hydrates a lone HF 14 kJ/mol (43%) too weakly, and a water 4 kJ/mol (16%) too strongly, which by itself makes the side with HF too high."], "members": [{"member": "SiF₃–NH₂", "ωB97M-V": -42.9, "PBE0-D3(BJ)": -40.0, "r²SCAN-D4": -49.4, "LC-ωPBE-D3(BJ)": -36.7, "CCSD(T)": -47.5, "ωB97M-V in C-PCM": -46.8}, {"member": "SiF₃–NHSiH₃", "ωB97M-V": -42.2, "PBE0-D3(BJ)": -39.2, "r²SCAN-D4": -49.1, "LC-ωPBE-D3(BJ)": -36.0, "CCSD(T)": -45.0, "ωB97M-V in C-PCM": -45.2}, {"member": "SiF₃–N(SiH₃)₂", "ωB97M-V": -50.0, "PBE0-D3(BJ)": -47.3, "r²SCAN-D4": -57.0, "LC-ωPBE-D3(BJ)": -43.2, "CCSD(T)": -53.4, "ωB97M-V in C-PCM": -51.4}, {"member": "SiF₃–NHSi(NH₂)₃", "ωB97M-V": -30.4, "PBE0-D3(BJ)": -27.1, "r²SCAN-D4": -36.3, "LC-ωPBE-D3(BJ)": -23.5, "CCSD(T)": -35.8, "ωB97M-V in C-PCM": -34.6}, {"member": "SiF₃–NHSi(OH)₃", "ωB97M-V": -43.1, "PBE0-D3(BJ)": -40.6, "r²SCAN-D4": -48.9, "LC-ωPBE-D3(BJ)": -37.7, "CCSD(T)": -46.7, "ωB97M-V in C-PCM": -44.3}, {"member": "SiF₃–NHSiF₃", "ωB97M-V": -63.9, "PBE0-D3(BJ)": -61.0, "r²SCAN-D4": -68.7, "LC-ωPBE-D3(BJ)": -59.6, "CCSD(T)": -65.9, "ωB97M-V in C-PCM": -66.3}, {"member": "SiF₃–NHSi(CH₃)₃", "ωB97M-V": -30.5, "PBE0-D3(BJ)": -26.8, "r²SCAN-D4": -36.9, "LC-ωPBE-D3(BJ)": -22.7, "CCSD(T)": -35.7, "ωB97M-V in C-PCM": -35.3}, {"member": "SiF₃–NHCH₃", "ωB97M-V": -50.2, "PBE0-D3(BJ)": -47.2, "r²SCAN-D4": -56.9, "LC-ωPBE-D3(BJ)": -43.5, "CCSD(T)": -54.4, "ωB97M-V in C-PCM": -48.2}, {"member": "SiF₃–N(CH₃)₂", "ωB97M-V": -59.7, "PBE0-D3(BJ)": -57.3, "r²SCAN-D4": -66.9, "LC-ωPBE-D3(BJ)": -52.9, "CCSD(T)": -63.5, "ωB97M-V in C-PCM": -52.4}, {"member": "SiF₃–N(CH₃)SiH₃", "ωB97M-V": -46.4, "PBE0-D3(BJ)": -44.9, "r²SCAN-D4": -53.7, "LC-ωPBE-D3(BJ)": -40.8, "CCSD(T)": -49.1, "ωB97M-V in C-PCM": -47.5}, {"member": "SiF₃–NHBH₂", "ωB97M-V": -66.9, "PBE0-D3(BJ)": -64.9, "r²SCAN-D4": -73.9, "LC-ωPBE-D3(BJ)": -62.8, "CCSD(T)": -69.1, "ωB97M-V in C-PCM": -70.1}], "agreement": {"margin": 4.0, "all methods": {"on_each_member's_sign": {"agree": 11, "disagree": 0}, "on_each_pair's_order": {"agree": 39, "disagree": 0, "too_close_to_tell": 16}}, "PBE0-D3(BJ) against ωB97M-V": {"on_each_member's_sign": {"agree": 11, "disagree": 0}, "on_each_pair's_order": {"agree": 44, "disagree": 0, "too_close_to_tell": 11}, "mean_difference": 2.72, "mean_absolute_difference_as_percent_of_the_mean_size": 5.7, "mean_absolute_difference_in_changes_between_members_as_percent_of_their_mean_size": 4.9}, "r²SCAN-D4 against ωB97M-V": {"on_each_member's_sign": {"agree": 11, "disagree": 0}, "on_each_pair's_order": {"agree": 44, "disagree": 0, "too_close_to_tell": 11}, "mean_difference": -6.5, "mean_absolute_difference_as_percent_of_the_mean_size": 13.6, "mean_absolute_difference_in_changes_between_members_as_percent_of_their_mean_size": 5.9}, "LC-ωPBE-D3(BJ) against ωB97M-V": {"on_each_member's_sign": {"agree": 11, "disagree": 0}, "on_each_pair's_order": {"agree": 45, "disagree": 0, "too_close_to_tell": 10}, "mean_difference": 6.07, "mean_absolute_difference_as_percent_of_the_mean_size": 12.7, "mean_absolute_difference_in_changes_between_members_as_percent_of_their_mean_size": 9.2}, "CCSD(T) against ωB97M-V": {"on_each_member's_sign": {"agree": 11, "disagree": 0}, "on_each_pair's_order": {"agree": 44, "disagree": 0, "too_close_to_tell": 11}, "mean_difference": -3.63, "mean_absolute_difference_as_percent_of_the_mean_size": 7.6, "mean_absolute_difference_in_changes_between_members_as_percent_of_their_mean_size": 9.7}, "ωB97M-V in C-PCM against ωB97M-V": {"on_each_member's_sign": {"agree": 11, "disagree": 0}, "on_each_pair's_order": {"agree": 40, "disagree": 0, "too_close_to_tell": 15}, "mean_difference": -1.45, "mean_absolute_difference_as_percent_of_the_mean_size": 6.6, "mean_absolute_difference_in_changes_between_members_as_percent_of_their_mean_size": 25.5}}}]}